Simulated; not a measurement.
{"formula": "Ce2(CN2)NCl", "space_group": "Cmmm", "property": "electronic permittivity and Born charges", "method": {"name": "HSE06 perturbation theory, with the ions held, on the structure from r²SCAN, in its magnetic order and averaged over that order's domains", "program": "dft", "known_error": "In our tests of HSE06 on 15 magnetic insulators, beside four in which it gave no value or didn't finish, the electronic permittivity was typically 6% from the measured one, and no crystal's mean error was much over 10%, except in two compounds of Eu, whose values were 20 and 51% too high."}, "notes": ["The indices and the reflectance, at normal incidence, hold well below the gap and above the vibrations, and the polarisability is by Clausius and Mossotti's relation. A single permittivity is a mean over directions, and the single index and the reflectance follow from the mean electronic permittivity. The principal indices are listed lowest first, and the birefringence is their spread.", "Tensors have x along a and y in the plane of a and b, and a Born tensor is that of the atom at its site's listed position, with a row for each direction of the field. An element's sites are numbered in the structure's order.", "The structure's stability wasn't tested in HSE06.", "The remaining notes are on the crystal's structure and ground state.", "r²SCAN leaves the 4f electron of trivalent Ce at the Fermi level, which can make an insulator a metal. A partly filled 4f shell has several states in r²SCAN, and a calculation can end in one that is up to 0.1 eV per atom above the lowest.", "Beside the open 4f shell of trivalent Ce, Eu or Yb, the gap in r²SCAN usually opens at the 4f levels, and was 4 to 8 times too narrow in our tests on five oxides.", "r²SCAN can choose the wrong magnetic order, or give one to a crystal that really has none."], "caution": "Some of these results are doubtful; see the notes after them.", "structure": {"cell": {"a": 9.445, "b": 13.356, "c": 3.887}, "sites": [["Ce", "4g", 0.2101, 0, 0], ["Ce", "4j", 0, 0.3649, 0.5], ["C", "4e", 0.25, 0.25, 0], ["N", "4h", 0.3438, 0, 0.5], ["N", "8p", 0.173, 0.3238, 0], ["Cl", "4j", 0, 0.1232, 0.5]], "relaxed_in": "r²SCAN", "starting_structure": "a measured one from the Crystallography Open Database"}, "values": {"electronic_permittivity": 6.17, "refractive_index": 2.48, "principal_refractive_indices": [2.15, 2.294, 2.935], "birefringence": 0.785, "reflectance_below_the_gap": 0.181, "electronic_polarisability_Å3_per_formula_unit": 18.5, "electronic_permittivity_tensor": [[8.62, 0, 0], [0, 5.26, 0], [0, 0, 4.62]], "born_charges_e": [{"site": "Ce1", "mean": 4.88, "tensor": [[5.36, 0, 0], [0, 3.9, 0], [0, 0, 5.39]]}, {"site": "Ce2", "mean": 8.28, "tensor": [[17.36, 0, 0], [0, 4.4, 0], [0, 0, 3.07]]}, {"site": "C", "mean": 3.46, "tensor": [[5.77, -8.89, 0], [-3.43, 4.71, 0], [0, 0, -0.1]]}, {"site": "N1", "mean": -7.13, "tensor": [[-13.63, 0, 0], [0, -3.46, 0], [0, 0, -4.29]]}, {"site": "N2", "mean": -3.76, "tensor": [[-5.97, 3.46, 0], [1.67, -3.99, 0], [0, 0, -1.31]]}, {"site": "Cl", "mean": -1.97, "tensor": [[-2.9, 0, 0], [0, -1.57, 0], [0, 0, -1.45]]}]}, "ground_state": {"method": "r²SCAN", "program": "dft", "energy_above_hull_meV_per_atom": 0, "magnetic_order": "ferromagnetic", "kind_of_order_is_decided_in_this_method": false}, "notes_on_the_results": {"notes": ["Where the gap without exact exchange is narrow or closed, as it is here, HSE06's electronic permittivity can be far off.", "The remaining notes are on the crystal's structure and ground state.", "The magnetic order is undecided, since an order that lay near or below parallel spins in rougher runs has no final run on this structure.", "A distortion to a lower symmetry shifts atoms by up to 0.02 Å, which is averaged out in the structure that is given."]}, "run_times": {"this_property": ["HSE06 single point (14 atoms, 36 k-points, spin-polarised): 11 min on 16 vCPUs (AMD EPYC).", "HSE06 DFPT permittivity and Born charges with their ground state (14 atoms, 36 k-points, spin-polarised): 2.7 h on 32 vCPUs (AMD EPYC).", "Together these used 89 vCPU-hours."]}}